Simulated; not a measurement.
{"conductor": "Au (fcc)", "space_group": "Fm-3m (225)", "shape": "a free-standing wire along [111]", "atoms_in_the_bare_cut's_repeat": "Au19", "nominal_diameter_nm_at_r²SCAN's_lattice": 0.77, "series": ["The wires of Au (fcc) along [111]", "Conductors' bare wires of about 0.8 nm in diameter"], "about": "The ballistic conductance counts the channels that are open along the current, with the atoms at rest. It's the most that this perfect periodic structure could pass, with ideal contacts, and isn't a resistivity: a real line conducts far less once it's longer than a mean free path, and roughness can scatter its surface's states most.", "method": "Plane-wave PAW DFT in VASP, in r²SCAN, PBEsol, RPBE and PBEsol+SOC, at 450 eV, with the datasets Au, about 11 Å of vacuum and no dipole correction. The structure is r²SCAN's, and in PBEsol and RPBE it's scaled evenly to that method's own bulk volume, without being relaxed again. PBEsol+SOC adds spin–orbit coupling to PBEsol's converged potential, without further self-consistency. The self-consistent run, which gives the work function, has a Gaussian smearing of 0.06 eV, and k-points that span 60 Å or more. In its fixed potential we took the bands and their slopes at 23 k-points in r²SCAN, on a mesh that is 3 times as fine near the Fermi level. Our own script then continued each level linearly across its cell of that mesh, found the chemical potential at 300 K, and averaged the number of open channels over the electrons' energies. The bulk's values are calculated likewise, along the same direction. The nominal diameter and cross-section are those of a cylinder that holds the conductor's atoms at the bulk's mean volume for an atom. The excess energy is at 0 K, over as much of the bulk crystal as its atoms make. 1 fΩ m² is 10⁻¹⁵ Ω m², and one quantum is 77.5 µS.", "structure_found_by": "Of the round cuts of about this diameter through the crystal, we took the one that breaks the fewest bonds for its girth, by a count of bonds and not by DFT. It keeps r²SCAN's bulk lattice along its axis, in the shortest repeat. PBEsol relaxed all its atoms, both as cut and from a shaken start with no symmetry. The shaken one ended 0.152 eV lower, and r²SCAN then relaxed that. Longer repeats and other packings weren't searched, so it needn't be the lowest form, and a real wire might reconstruct or break up. r²SCAN's relaxation has 0.1 eV of smearing, and k-points that span 40 Å or more. With those it also tried a start with parallel moments and one with mixed signs. No moment of 0.1 μB stayed that lowers the cell by 3 meV, so the final runs start with no spin. r²SCAN was also searched again with its final run's settings, from parallel and mixed moments, and the lowest settled state is taken if it's over 3 meV lower, in that method alone and with no further relaxation.", "tests": "Our sums gave free electrons' exact conductance within 1% in one, two and three dimensions, but they can miscount at a node or a small gap, usually upwards, unless the mesh there is very fine. Several metals' bulk conductances are within about 1% of those that a second code, our DFT code, gave by another method, and CoSi's and CuAl2's within 3%. A finer mesh moved most tested bulks' by at most about 1%. In six wires, of Cu, Ru, Mo, NiAl, CoSi and NbAs, a cutoff of 600 eV, 5 Å more vacuum or denser k-points in the self-consistent run moved r²SCAN's conductance by at most 1.3%, its excess energy by 0.2% and its work function by 0.09 eV (2%). Two other settings matter more. ", "lab_check": "The conductance hasn't been checked against measurements. The work functions missed our check, on 24 clean faces of ten elements, in films of 1.5 nm or more, against Derry, Kern and Worth's recommended values (as arXiv:1902.07811 quotes them). On average r²SCAN's were 0.28 eV (5.9%) off, PBEsol's 0.20 eV (4.2%) and RPBE's 0.41 eV (8.7%), mostly too low, where our mark was 5%. Their changes between faces were 38 to 43% off, against a mark of 35%, though about 89% had the right sign.", "doubts": ["Some of these results are doubtful; see the notes after them."], "results": {"r²SCAN": {"ballistic_conductance_along": {"[111]": {"in_quanta_of_2e2_over_h": 3.94, "per_area_of_the_cross_section_per_fOhm_m2": 0.654, "the_bulk's_per_fOhm_m2": 0.844, "over_the_bulk's": 0.774, "quanta_with_the_chemical_potential_shifted_by_eV": {"-0.2": 3.07, "-0.1": 3.25, "+0.1": 4.0, "+0.2": 4.46}, "conductivity_over_the_bulk's_if_all_states_had_one_lifetime": 0.509}}, "density_of_states_at_the_chemical_potential_per_eV_and_atom_of_the_conductor": 0.334, "the_bulk's_density_of_states": 0.27, "work_function_eV": 5.02, "excess_energy_eV_per_atom": 0.65, "excess_energy_per_nominal_surface_J_m2": 1.14}, "PBEsol": {"lengths_scaled_by": 0.9891, "ballistic_conductance_along": {"[111]": {"in_quanta_of_2e2_over_h": 3.96, "per_area_of_the_cross_section_per_fOhm_m2": 0.671, "the_bulk's_per_fOhm_m2": 0.856, "over_the_bulk's": 0.785, "quanta_with_the_chemical_potential_shifted_by_eV": {"-0.2": 3.33, "-0.1": 3.37, "+0.1": 3.96, "+0.2": 4.0}, "conductivity_over_the_bulk's_if_all_states_had_one_lifetime": 0.531}}, "density_of_states_at_the_chemical_potential_per_eV_and_atom_of_the_conductor": 0.319, "the_bulk's_density_of_states": 0.284, "work_function_eV": 5.14, "excess_energy_eV_per_atom": 0.732, "excess_energy_per_nominal_surface_J_m2": 1.32}, "RPBE": {"lengths_scaled_by": 1.0173, "ballistic_conductance_along": {"[111]": {"in_quanta_of_2e2_over_h": 3.91, "per_area_of_the_cross_section_per_fOhm_m2": 0.626, "the_bulk's_per_fOhm_m2": 0.818, "over_the_bulk's": 0.766, "quanta_with_the_chemical_potential_shifted_by_eV": {"-0.2": 3.05, "-0.1": 3.16, "+0.1": 4.17, "+0.2": 5.62}, "conductivity_over_the_bulk's_if_all_states_had_one_lifetime": 0.503}}, "density_of_states_at_the_chemical_potential_per_eV_and_atom_of_the_conductor": 0.379, "the_bulk's_density_of_states": 0.295, "work_function_eV": 4.86, "excess_energy_eV_per_atom": 0.407, "excess_energy_per_nominal_surface_J_m2": 0.69}, "PBEsol+SOC": {"lengths_scaled_by": 0.9891, "ballistic_conductance_along": {"[111]": {"in_quanta_of_2e2_over_h": 3.85, "per_area_of_the_cross_section_per_fOhm_m2": 0.653, "the_bulk's_per_fOhm_m2": 0.855, "over_the_bulk's": 0.764, "quanta_with_the_chemical_potential_shifted_by_eV": {"-0.2": 4.08, "-0.1": 3.27, "+0.1": 2.87, "+0.2": 2.74}, "conductivity_over_the_bulk's_if_all_states_had_one_lifetime": 0.485}}, "density_of_states_at_the_chemical_potential_per_eV_and_atom_of_the_conductor": 0.372, "the_bulk's_density_of_states": 0.3}}, "agreement_on_the_conductance_per_area": {"[111]": {"range_across_methods_as_percent_of_their_mean": 7, "it_is": "below the bulk's in every method"}}, "inside_the_wire": {"about": "In r²SCAN. The shares of the conductance along [111] weigh each state by its projections on the atoms' spheres, which favour d orbitals.", "a_bond_joins_atoms_of_the_ideal_cut_within_A": 3.5, "percent_of_the_bulk's_bonds_lost": 37, "mean_change_in_a_bond's_length_percent": 0.4, "widest_distance_across_between_nuclei_A": 6.2, "percent_of_atoms_that_lost_a_bond": 95, "percent_of_the_conductance_on_those": 90}, "structure_in_r²SCAN": {"repeat_A": [[7.1486, 0.0, 0.0]], "currents'_directions": {"[111]": [1.0, 0.0, 0.0]}, "atoms_A": [["Au", 0.597, 4.43, 7.66], ["Au", 2.419, 6.58, 7.668], ["Au", 2.425, 3.342, 5.809], ["Au", 4.687, 2.166, 7.654], ["Au", 4.681, 5.576, 9.612], ["Au", 4.71, 5.557, 5.689], ["Au", 2.396, 3.357, 9.537], ["Au", -0.055, 6.858, 9.051], ["Au", -0.049, 2.003, 6.266], ["Au", -0.04, 6.851, 6.255], ["Au", -0.036, 4.419, 4.86], ["Au", -0.067, 4.44, 10.457], ["Au", -0.064, 2.011, 9.065], ["Au", 4.888, 7.49, 7.64], ["Au", 4.892, 2.898, 5.006], ["Au", 2.169, 5.974, 10.337], ["Au", 2.174, 1.344, 7.681], ["Au", 2.193, 5.96, 4.999], ["Au", 4.871, 2.912, 10.302]]}, "notes_on_the_results": {"doubts": ["An atom moved by 0.6 Å from the ideal cut, so this has partly rebuilt itself, and may no longer have the named faces or the crystal's packing."]}, "run_times": ["r²SCAN relaxation of a bulk crystal, in VASP, 2 runs (1 atoms): 11 to 29 s each on 16 vCPUs (AMD EPYC, Intel Xeon).", "r²SCAN bands of a bulk crystal, in VASP (1 atoms): 140 s on 16 vCPUs (AMD EPYC).", "PBEsol relaxation of a bulk crystal, in VASP, 2 runs (1 atoms): 5 to 12 s each on 16 vCPUs (AMD EPYC).", "PBEsol bands of a bulk crystal, in VASP (1 atoms): 50 s on 16 vCPUs (AMD EPYC).", "RPBE relaxation of a bulk crystal, in VASP, 2 runs (1 atoms): 8 to 11 s each on 16 vCPUs (AMD EPYC).", "RPBE bands of a bulk crystal, in VASP (1 atoms): 76 s on 16 vCPUs (Intel Xeon).", "PBEsol bands with spin–orbit coupling of a bulk crystal, in VASP (1 atoms): 169 s on 16 vCPUs (Intel Xeon).", "PBEsol relaxation of a wire, in VASP, 2 runs (19 atoms): 343 to 977 s each on 32 vCPUs (AMD EPYC).", "r²SCAN relaxation of a wire, in VASP (19 atoms): 429 s on 32 vCPUs (AMD EPYC).", "r²SCAN single point of a wire, in VASP, 4 runs (19 atoms): 314 to 670 s each on 32 vCPUs (AMD EPYC, Intel Xeon).", "r²SCAN bands of a wire, in VASP (19 atoms): 1,179 s on 32 vCPUs (Intel Xeon).", "r²SCAN single point of a bulk crystal, in VASP (1 atoms): 44 s on 16 vCPUs (Intel Xeon).", "PBEsol bands of a wire, in VASP (19 atoms): 505 s on 32 vCPUs (AMD EPYC).", "PBEsol single point of a bulk crystal, in VASP (1 atoms): 17 s on 16 vCPUs (Intel Xeon).", "RPBE bands of a wire, in VASP (19 atoms): 492 s on 32 vCPUs (Intel Xeon).", "RPBE single point of a bulk crystal, in VASP (1 atoms): 19 s on 16 vCPUs (Intel Xeon).", "PBEsol bands with spin–orbit coupling of a wire, in VASP (19 atoms): 1,541 s on 32 vCPUs (AMD EPYC)."]}